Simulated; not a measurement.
{"formula": "CsNaHgTe2", "space_group": "I-4m2", "property": "spin–orbit splittings at the band edges", "method": {"name": "r²SCAN with spin–orbit coupling", "program": "dft", "known_error": "In our tests on 11 semiconductors with no atom heavier than tellurium, r²SCAN's split-off energies were typically 5% under the measured ones (in Carrier and Wei, arXiv:cond-mat/0403409), while its gaps are usually too narrow, and its spin splittings have had only one test against measurement (Sakano et al., arXiv:1205.3005)."}, "notes": ["The bands, and so the gap, were made self-consistent with spin–orbit coupling, with no atom moved.", "The remaining notes are on the crystal's structure and ground state.", "Without spin–orbit coupling, a narrow gap in r²SCAN+rVV10 of a compound of Sb, Te, Hg or Tl can be too wide as well as too narrow.", "With spin–orbit coupling a gap in r²SCAN+rVV10 is usually too narrow, so it needn't be nearer the real one than the gap without."], "structure": {"cell": {"a": 4.761, "c": 15.556}, "sites": [["Cs", "2a", 0, 0, 0], ["Na", "2c", 0, 0.5, 0.25], ["Hg", "2d", 0, 0.5, 0.75], ["Te", "4e", 0, 0, 0.3633]], "relaxed_in": "r²SCAN+rVV10", "starting_structure": "a guess, made by putting other elements into a known structure and scaling its cell"}, "values": {"r²SCAN_gap_without_the_coupling_eV": 0.79, "r²SCAN_gap_with_the_coupling_eV": 0.62, "valence_top_at": "Γ", "conduction_bottom_at": "Γ", "valence_split_off_energy_eV": 0.75, "valence_spin_splitting_meV": 1, "valence_spin_splitting_coefficient_α_eV_Å": 0.09, "conduction_spin_splitting_meV": 4, "conduction_spin_splitting_coefficient_α_eV_Å": 0.31}, "ground_state": {"method": "r²SCAN+rVV10", "program": "dft", "energy_above_hull_meV_per_atom": 0, "magnetic_order": "none"}, "notes_on_the_results": {"notes": ["Without the coupling, the valence edge at Γ has three levels within 229 meV. With it, the second pair of levels there lies 175 meV lower than the first, and the third 861 meV lower. That fits one threefold level which the crystal field has split, with a split-off energy of 752 meV, though the levels' orbitals weren't examined.", "Without the coupling, the conduction edge isn't a threefold level that lies clear of the other bands, so it gets no split-off energy.", "Spins at the valence edge: the band's two branches lie 1.1 meV apart. The edge lies 0.007 Å⁻¹ from Γ, where time reversal makes them meet, and under 1 meV higher than the band there. Near Γ they part by 2αk, with a linear coefficient α of 0.09 eV Å across [0 0 1] and next to nothing along it. The spins turn the opposite way to k as k goes round the point, in Dresselhaus's pattern. Their component along any one axis makes up at most 50% of their squared length, with each direction of k weighted by its splitting squared. Rashba's pattern makes up 0% of the spins' squared length, with the same weights.", "Spins at the conduction edge: the band's two branches lie 4.0 meV apart. The edge lies 0.007 Å⁻¹ from Γ, where time reversal makes them meet, and under 1 meV lower than the band there. Near Γ they part by 2αk, with a linear coefficient α of 0.31 eV Å across [0 0 1] and next to nothing along it. The spins turn the opposite way to k as k goes round the point, in Dresselhaus's pattern. Their component along any one axis makes up at most 50% of their squared length, with each direction of k weighted by its splitting squared. Rashba's pattern makes up 0% of the spins' squared length, with the same weights."]}, "run_times": {"this_property": ["r²SCAN single point, 2 runs (5 atoms): 7 s (75 k-points) and 13 s (243 k-points) on 4 vCPUs (Intel Xeon).", "r²SCAN single point with band energies, 2 runs (5 atoms, 147 k-points): 7 s (bands at 3 k-points) and 18 s (bands at 87 k-points) on 4 vCPUs.", "r²SCAN+SOC single point with band energies (5 atoms, 100 k-points, with a search for the band edges over many further k-points): 15 s on 16 vCPUs (AMD EPYC).", "Together these used 7.0 vCPU-minutes."]}}